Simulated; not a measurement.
{"formula": "MgB9N", "space_group": "R-3m", "property": "dielectric response", "method": {"name": "r²SCAN perturbation theory, at 0 K", "program": "dft", "known_error": "In our tests against measurements, in r²SCAN, electronic permittivities of main-group and closed-shell compounds were typically 4% too high (65 crystals), and static ones under 20 were 4% off (85, mostly measured at room temperature)."}, "notes": ["The indices and the reflectance, at normal incidence, hold well below the gap and above the vibrations, and the polarisability is by Clausius and Mossotti's relation. A single permittivity is a mean over directions, and the single index and the reflectance follow from the mean electronic permittivity. The principal indices are listed lowest first, and the birefringence is their spread.", "Tensors have x along a and y in the plane of a and b, and a Born tensor is that of the atom at its site's listed position, with a row for each direction of the field. An element's sites are numbered in the structure's order.", "The listed frequencies are harmonic, at Γ and transverse, with each degenerate set given once. Stability away from Γ wasn't calculated.", "The remaining notes are on the crystal's structure and ground state.", "The gap in r²SCAN is typically 20 to 30% too narrow, by our tests."], "values": {"static_permittivity": 14.7, "electronic_permittivity": 6.92, "ionic_permittivity": 7.83, "refractive_index": 2.63, "principal_refractive_indices": [2.593, 2.593, 2.703], "birefringence": 0.11, "reflectance_below_the_gap": 0.202, "electronic_polarisability_Å3_per_formula_unit": 13.7, "static_permittivity_tensor": [[17.5, 0, 0], [0, 17.5, 0], [0, 0, 9.26]], "electronic_permittivity_tensor": [[6.72, 0, 0], [0, 6.72, 0], [0, 0, 7.3]], "born_charges_e": [{"site": "Mg", "mean": 2.67, "tensor": [[2.69, 0, 0], [0, 2.69, 0], [0, 0, 2.63]]}, {"site": "B1", "mean": -0.44, "tensor": [[-0.58, 0.03, 0.42], [0.03, -0.54, -0.24], [0.34, -0.19, -0.2]]}, {"site": "B2", "mean": -0.32, "tensor": [[-0.13, -0.2, 0.13], [-0.2, -0.36, -0.08], [0.15, -0.09, -0.47]]}, {"site": "B3", "mean": 0.58, "tensor": [[1.19, -0.72, -0.19], [-0.72, 0.36, 0.11], [-0.03, 0.02, 0.2]]}, {"site": "N", "mean": -2.14, "tensor": [[-2.61, 0, 0], [0, -2.61, 0], [0, 0, -1.22]]}], "infrared_active_frequencies_cm-1": [136, 293, 420, 505, 561, 648, 674, 684, 802, 812, 818, 878, 941, 1040, 1084, 1138, 1152], "permittivity_that_each_adds": [6.7, 0.53, 0.14, 0.06, 0.02, 0.0, 0.01, 0.02, 0.03, 0.01, 0.03, 0.0, 0.0, 0.0, 0.25, 0.01, 0.01], "other_optical_frequencies_cm-1": [172, 241, 286, 313, 438, 529, 543, 550, 585, 637, 653, 700, 760, 773, 780, 800, 802, 813, 837, 876, 917, 1056, 1095, 1114, 1210], "highest_polar_longitudinal_frequency_cm-1": 1154}, "structure": {"cell": {"a": 5.478, "c": 19.987}, "sites": [["Mg", "6c", 0, 0, 0.1959], ["B", "18h", 0.1059, 0.8941, 0.5361], ["B", "18h", 0.1078, 0.8922, 0.0676], ["B", "18h", 0.1562, 0.8438, 0.6827], ["N", "6c", 0, 0, 0.3004]], "relaxed_in": "r²SCAN", "starting_structure": "a measured one from the Crystallography Open Database"}, "ground_state": {"method": "r²SCAN", "program": "dft", "energy_above_hull_meV_per_atom": 0, "magnetic_order": "none"}, "notes_on_the_results": {"notes": ["Of the 7.83 that the ions add to the mean permittivity, 6.70 comes from the vibration at 136 cm⁻¹ (kinetic energy 81% Mg and 16% B). The polar vibrations' mean frequency, weighted by what each adds and taken over inverse squares, is 145 cm⁻¹.", "The lowest optical vibration's kinetic energy is 81% Mg and 16% B, and the highest one's 100% B.", "The structure's symmetry forbids piezoelectricity."]}, "run_times": {"this_property": ["r²SCAN DFPT Γ-point phonons, permittivity and Born charges with their ground state (22 atoms, 108 k-points, 144-point k-mesh for the field's response in a reduced basis): 2.0 min on 16 vCPUs (AMD EPYC)."]}}